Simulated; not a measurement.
{"material": "amorphous Hf₆₇Zr₃₃ oxide", "family": "amorphous high-κ oxides", "design": {"base": "Hf", "second": "Zr", "second_percent": 33, "third": null, "third_percent": 0, "fourth": null, "fourth_percent": 0, "nitrogen": 0}, "nominal_atomic_percent": {"Hf": 22.33, "O": 66.67, "Zr": 11.0}, "method": "One cell of this glass, which learned potentials quenched from the melt and DFT then relaxed. One cell's values scatter about the glass's. Springs kept the hot anions from pairing. So fast a quench leaves more disorder than a real glass has, and the composition may really crystallise or unmix. VASP then calculated the cells in r²SCAN+rVV10 at one k-point, without spin. A cell counts as relaxed if no force is over 0.15 eV/Å. A learned potential proposes how the ions follow a strain or a field, and directions in which it slides are pinned. That can leave one cell's modulus a fifth too high. The moduli are Voigt's averages, an upper bound. Neighbours are counted within 1.32 times the cation's usual distance to its three nearest anions, and their means are over the cations. The mean bond length averages each kind of bond's median. The formation energy is from the elements' crystals and molecules, whose runs had their own cutoff and k-meshes, with no correction. The electrons' responses are plain r²SCAN's. The spectrum is of independent electrons on a finer mesh, with the empty bands raised by HSE06's shift. Tauc's line is fitted where α is 30,000 to 200,000 per cm, and no gap is given where it ends well below the cells' lowest transitions. The index is at 633 nm, from ε∞ in a finite field, with that spectrum's dispersion.", "check_against_measurements": {"summary": "Against measurements on dense films and bulk glasses of oxides and oxynitrides, this method's mean error, and its root-mean-square error in a change, were: density 1% low and 5% (45 cases); Young's modulus 18% low and 21% (29 cases); index 1% high and 3% (34 cases); dielectric constant κ 3% low and 37% (76 cases); Tauc gap 13% low and 23% (31 cases, and 1 with no value). Over amorphous materials of all sorts, they were 1% high and 2% for 50 bond lengths, and 1% high and 13% for 53 coordination numbers. No formation energy or thermal conductivity was compared.", "properties": {"density": {"bar": "met", "least_change_taken_as_resolved": "12%"}, "Young's modulus": {"bar": "missed, with an error in a change of 21% (23% among films), against a bar of 11% and 64% for predicting no change", "least_change_taken_as_resolved": "26%"}, "refractive index": {"bar": "missed, with an error in a change of 4.1% among films, against a bar of 3.5% and 19% for predicting no change", "least_change_taken_as_resolved": "7%"}, "dielectric constant κ": {"bar": "missed, with an error in a change of 37% (45% among films), against a bar of 15% and 90% for predicting no change", "least_change_taken_as_resolved": "57%"}, "Tauc gap": {"bar": "missed, with an error in a change of 23%, against a bar of 9% and 39% for predicting no change", "least_change_taken_as_resolved": "26%"}, "mean bond length": {"bar": "missed, with an error in a change of 2.7% among films, against a bar of 2% and 22% for predicting no change", "least_change_taken_as_resolved": "4%"}, "mean coordination number": {"bar": "missed, with an error in a change of 13% (15% among films), against a bar of 10% and 69% for predicting no change", "least_change_taken_as_resolved": "17%"}}}, "known_limit": "In the comparison with measurements, five of nine films with much La or Zr had a calculated κ of 1.6 to 1.8 times the measured one, though two of LaLuO₃ had a third too little. So a rise in κ that comes from adding either may not be real.", "atoms_in_the_cell": {"Hf": 23, "O": 68, "Zr": 11}, "density_g_per_cm3": 8.086, "youngs_modulus_gpa": 157.385, "mean_coordination": 6.412, "mean_bond_length_angstrom": 2.111, "formation_energy_ev_per_atom": -3.703, "bulk_modulus_gpa": 151.516, "shear_modulus_gpa": 59.307, "failures": [], "structure_from_the_learned_potential": {"cubic_cell_side_angstrom": 10.824, "positions_angstrom": {"Hf": [[2.846, 7.579, 1.322], [9.473, 3.158, 6.089], [4.843, 10.73, 10.634], [0.608, 0.822, 4.855], [6.625, 4.059, 4.889], [5.988, 7.015, 6.389], [7.013, 9.788, 7.716], [3.72, 3.883, 6.875], [3.689, 5.977, 4.054], [1.582, 10.198, 10.624], [6.382, 8.679, 3.701], [6.339, 2.144, 7.831], [4.196, 3.306, 1.876], [7.235, 8.413, 10.747], [2.84, 0.322, 7.501], [8.204, 0.924, 0.111], [1.25, 3.827, 3.864], [2.166, 4.921, 9.999], [5.586, 0.979, 4.696], [0.139, 7.579, 10.232], [8.607, 10.228, 5.059], [10.214, 0.155, 8.256], [0.701, 2.403, 0.508]], "O": [[7.418, 2.445, 9.576], [5.498, 4.243, 0.683], [5.189, 2.652, 6.028], [0.348, 6.846, 8.39], [6.705, 10.479, 0.576], [4.649, 9.992, 3.653], [4.355, 1.385, 1.04], [0.097, 9.438, 9.393], [2.627, 3.38, 0.376], [2.596, 4.545, 5.287], [0.559, 2.809, 5.511], [5.715, 0.376, 8.771], [3.153, 10.762, 9.461], [6.671, 6.509, 10.812], [2.796, 2.266, 7.404], [6.784, 8.069, 1.877], [5.117, 6.32, 8.117], [4.053, 0.056, 5.979], [6.885, 0.576, 6.431], [2.792, 9.013, 7.322], [2.539, 7.029, 5.742], [2.509, 7.573, 3.294], [2.268, 8.22, 10.068], [5.313, 8.686, 7.436], [9.424, 1.266, 5.263], [9.413, 10.768, 1.328], [0.185, 5.369, 4.717], [5.282, 4.527, 3.272], [0.44, 3.839, 9.888], [1.277, 6.191, 0.542], [2.058, 10.233, 4.235], [8.6, 8.489, 3.83], [7.683, 5.006, 8.838], [9.457, 2.582, 0.27], [4.185, 1.885, 3.461], [7.077, 8.783, 5.771], [1.623, 1.847, 3.452], [7.762, 6.151, 6.398], [8.096, 4.82, 1.795], [3.42, 9.648, 1.126], [3.787, 6.153, 10.244], [0.618, 1.027, 9.77], [0.849, 8.756, 1.228], [7.77, 8.033, 8.695], [1.589, 0.719, 1.283], [5.035, 5.287, 5.732], [6.983, 6.41, 3.963], [8.399, 10.656, 9.316], [9.2, 8.209, 0.396], [10.004, 4.652, 7.45], [6.785, 2.384, 3.964], [9.06, 9.885, 6.999], [10.345, 10.197, 3.929], [9.638, 5.858, 10.179], [2.789, 4.576, 2.756], [2.392, 5.083, 7.972], [8.663, 4.365, 4.635], [9.621, 2.094, 7.964], [4.466, 6.694, 2.116], [0.923, 0.207, 6.807], [4.847, 7.696, 4.768], [4.997, 3.538, 8.528], [0.202, 3.763, 2.07], [7.069, 10.601, 3.815], [10.012, 6.782, 2.633], [10.072, 7.161, 6.193], [7.531, 3.303, 6.708], [5.216, 8.745, 10.069]], "Zr": [[5.803, 5.095, 9.649], [3.1, 0.342, 2.693], [3.243, 8.964, 5.243], [9.202, 3.645, 9.257], [1.029, 6.008, 6.52], [3.899, 7.888, 8.775], [9.114, 6.432, 4.548], [9.887, 5.284, 1.337], [9.9, 9.037, 2.233], [9.011, 6.491, 7.973], [6.385, 5.87, 1.968]]}}, "structure_relaxed_by_dft": {"cubic_cell_side_angstrom": 10.837, "positions_angstrom": {"Hf": [[2.85, 7.591, 1.324], [9.486, 3.156, 6.098], [4.838, 10.73, 10.653], [0.606, 0.822, 4.864], [6.626, 4.059, 4.908], [5.999, 7.024, 6.4], [7.013, 9.802, 7.722], [3.729, 3.89, 6.884], [3.698, 5.98, 4.069], [1.571, 10.219, 10.647], [6.388, 8.681, 3.71], [6.338, 2.142, 7.833], [4.203, 3.311, 1.883], [7.242, 8.418, 10.763], [2.852, 0.309, 7.514], [8.204, 0.929, 0.11], [1.258, 3.828, 3.864], [2.162, 4.92, 10.02], [5.589, 0.975, 4.704], [0.144, 7.601, 10.232], [8.614, 10.242, 5.068], [10.226, 0.153, 8.256], [0.693, 2.407, 0.514]], "O": [[7.427, 2.443, 9.573], [5.497, 4.252, 0.687], [5.197, 2.654, 6.03], [0.369, 6.86, 8.394], [6.712, 10.474, 0.56], [4.647, 9.999, 3.658], [4.376, 1.391, 1.046], [0.108, 9.455, 9.391], [2.623, 3.379, 0.389], [2.606, 4.533, 5.285], [0.556, 2.81, 5.504], [5.707, 0.375, 8.776], [3.146, 10.785, 9.481], [6.659, 6.522, 10.824], [2.812, 2.257, 7.388], [6.835, 8.072, 1.886], [5.108, 6.316, 8.122], [4.076, 0.043, 5.993], [6.898, 0.577, 6.436], [2.793, 9.017, 7.331], [2.561, 7.022, 5.755], [2.53, 7.601, 3.314], [2.273, 8.239, 10.091], [5.32, 8.69, 7.455], [9.439, 1.264, 5.288], [9.446, 10.76, 1.277], [0.187, 5.364, 4.721], [5.29, 4.534, 3.276], [0.426, 3.867, 9.927], [1.271, 6.205, 0.543], [2.058, 10.263, 4.251], [8.611, 8.49, 3.855], [7.687, 5.012, 8.852], [9.464, 2.584, 0.263], [4.192, 1.892, 3.47], [7.07, 8.799, 5.776], [1.631, 1.852, 3.452], [7.77, 6.16, 6.413], [8.126, 4.86, 1.795], [3.42, 9.663, 1.128], [3.774, 6.159, 10.263], [0.595, 1.031, 9.79], [0.851, 8.768, 1.226], [7.775, 8.044, 8.705], [1.604, 0.74, 1.283], [5.038, 5.295, 5.738], [6.984, 6.42, 3.98], [8.407, 10.686, 9.313], [9.214, 8.205, 0.391], [10.015, 4.659, 7.461], [6.794, 2.386, 3.975], [9.065, 9.894, 7.004], [10.344, 10.235, 3.905], [9.645, 5.882, 10.165], [2.801, 4.594, 2.755], [2.389, 5.073, 7.987], [8.662, 4.37, 4.653], [9.641, 2.1, 7.968], [4.482, 6.724, 2.127], [0.931, 0.218, 6.82], [4.86, 7.698, 4.777], [5.005, 3.544, 8.53], [0.199, 3.774, 2.076], [7.068, 10.603, 3.826], [10.044, 6.799, 2.638], [10.086, 7.16, 6.202], [7.542, 3.298, 6.717], [5.218, 8.749, 10.086]], "Zr": [[5.806, 5.101, 9.661], [3.102, 0.351, 2.699], [3.243, 8.96, 5.231], [9.207, 3.647, 9.266], [1.028, 6.005, 6.536], [3.893, 7.894, 8.783], [9.128, 6.431, 4.551], [9.924, 5.307, 1.323], [9.903, 9.038, 2.238], [9.022, 6.498, 7.989], [6.394, 5.875, 1.974]]}}, "run_times": ["melt and quench on the learned potential PET-MAD-S 1.6 (with VASP's single points, to correct its pressure), 6 runs (99 to 102 atoms): 6,567 to 11,478 s each on 4 vCPUs (AMD EPYC).", "r²SCAN+rVV10 relaxation in VASP, 6 runs (99 to 102 atoms): 400 to 1,282 s each on 16 vCPUs (AMD EPYC, Intel Xeon).", "r²SCAN response to a field in VASP, 4 runs (99 to 102 atoms): 1,386 to 2,286 s each on 16 vCPUs (AMD EPYC).", "r²SCAN+rVV10 force constants in VASP, 4 runs (99 to 102 atoms): 801 to 1,277 s each on 16 vCPUs (AMD EPYC).", "r²SCAN+rVV10 elastic constants in VASP, 6 runs (99 to 102 atoms): 949 to 1,501 s each on 16 vCPUs (AMD EPYC, Intel Xeon).", "HSE06 levels in VASP, 4 runs (99 to 102 atoms): 182 to 296 s each on 16 vCPUs (AMD EPYC, Intel Xeon).", "r²SCAN optical spectrum in VASP, 4 runs (99 to 102 atoms): 614 to 939 s each on 16 vCPUs (AMD EPYC)."]}